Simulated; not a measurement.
{"formula": "Na2LiTiF6", "space_group": "P2_1/c", "property": "Bader charges", "method": {"name": "r²SCAN+U (U = 1.4 eV on Ti), with Bader's analysis of the density", "program": "our DFT code", "known_error": "In our tests on over 100 crystals, our DFT code's and VASP's mean charges of an element differed by 0.01 e in the median, and by about 0.3 e at most, in perchlorates, where our DFT code's match a calculation with all the electrons."}, "notes": ["A Bader charge is not an oxidation state: in a salt it's usually smaller, and in an alloy it also counts how the atoms share the space.", "Our own script averages the atoms' charges, and gives any maximum of the density on a bond between two like atoms of a non-metal or metalloid to those atoms.", "The remaining notes are on the crystal's structure and ground state.", "In our tests on five chlorides and bromides, the gap in r²SCAN with a U was up to 1.5 eV too narrow. We have tested no fluoride, whose gap may be several eV too narrow.", "r²SCAN+U can choose the wrong magnetic order, or give one to a crystal that really has none.", "A U can give moments to a compound with one d electron that really has none, as it does the metal SrVO₃, and VO₂, whose ions really pair."], "caution": "The crystal's structure or ground state is in some doubt; see the notes after the results.", "structure": {"cell": {"a": 5.347, "b": 5.503, "c": 9.265, "beta": 123.58}, "sites": [["Na", "4e", 0.2263, 0.0604, 0.7434], ["Li", "2a", 0, 0, 0], ["Ti", "2d", 0.5, 0, 0.5], ["F", "4e", 0.1466, 0.2003, 0.4478], ["F", "4e", 0.2533, 0.7121, 0.4409], ["F", "4e", 0.3556, 0.0351, 0.2513]], "relaxed_in": "r²SCAN+U (U = 1.4 eV on Ti)", "starting_structure": "a calculated one from the Open Quantum Materials Database"}, "values": {"mean_charges_e": {"Na": 0.91, "Li": 0.92, "Ti": 2.18, "F": -0.82}, "mean_basin_volumes_Å3": {"Na": 8.1, "Li": 3.0, "Ti": 7.9, "F": 14.4}}, "ground_state": {"method": "r²SCAN+U", "program": "our DFT code", "energy_above_hull_meV_per_atom": 4, "magnetic_order": "ferromagnetic", "kind_of_order_is_decided_in_this_method": false}, "notes_on_the_results": {"notes": ["The remaining notes are on the crystal's structure and ground state.", "The magnetic order is undecided, since the lowest states are too close to rank with confidence.", "The gap depends on the order: in r²SCAN+U and on the same k-points, another state, with opposed spins and no net moment, has a gap that is 0.05 eV wider."]}, "run_times": {"this_property": ["Our DFT code, r²SCAN+U single point with Bader charges (20 atoms, 168 k-points, spin-polarised): 55 s on 16 vCPUs (Intel Xeon)."]}}